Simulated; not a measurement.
{"formula": "CuMn3Cl8", "space_group": "C2/m", "property": "refractive index and optical absorption", "method": {"name": "r²SCAN+U+rVV10 by independent particles, moved to HSE06's gap, without excitons, local fields, phonons or spin–orbit coupling", "program": "dft", "known_error": "We have no test on magnets, and in our tests on 54 other crystals with direct gaps over 1.2 eV, it missed the refractive index measured below the gap by 3% on average."}, "notes": ["HSE06 can hold up moments and open a false gap in a compound that is really a metal, as many with one d electron or a mixed valence are.", "The onsets share the error of HSE06's gap. In our tests on 44 magnetic insulators of 3d metals, HSE06 missed the measured gap, mostly an edge of absorption, by 0.7 eV on average, and was usually too wide.", "The remaining notes are on the crystal's structure and ground state.", "r²SCAN binds monovalent Cu in halides too weakly against divalent Cu and the metal, by 0.3 to 0.5 eV for each Cu atom in our tests against measurement. So it makes the real CuCl, CuBr and CuI unstable, and halides with less Cu too stable.", "r²SCAN+U+rVV10 can choose the wrong magnetic order, or give one to a crystal that really has none."], "caution": "Some of these results are doubtful; see the notes after them.", "values": {"refractive_index_at_long_wavelengths": 1.88, "electronic_permittivity": 3.53, "refractive_index_at_589_nm": 2.02, "refractive_index_at_589_nm_by_polarisation": {"along b": 1.93, "at 10° from c": 1.94, "nearly perpendicular to the bc plane": 2.18}, "birefringence_at_long_wavelengths": 0.099, "birefringence_at_589_nm": 0.25, "abbe_number": null, "onset_of_direct_absorption_at_1_per_μm_eV": 2.01, "onset_above_band_gap_eV": 0.31, "onset_of_direct_absorption_at_10_per_μm_eV": 3.55, "direct_absorption_at_589_nm_per_μm": 3.0, "efficiency_of_an_ideal_solar_cell_0.5_μm_thick_by_direct_absorption_percent": 17.5}, "structure": {"cell": {"a": 12.458, "b": 7.373, "c": 7.222, "beta": 126.66}, "sites": [["Cu", "2a", 0, 0, 0], ["Mn", "2b", 0, 0.5, 0], ["Mn", "4e", 0.25, 0.25, 0], ["Cl", "4i", 0.2288, 0, 0.2291], ["Cl", "4i", 0.247, 0, 0.7579], ["Cl", "8j", 0.0003, 0.2511, 0.7592]], "relaxed_in": "r²SCAN+U+rVV10 (U = 1.7 eV on Mn)", "starting_structure": "a calculated one from the Alexandria database"}, "ground_state": {"method": "r²SCAN+U+rVV10", "program": "dft", "energy_above_hull_meV_per_atom": 22, "magnetic_order": "antiferromagnetic"}, "notes_on_the_results": {"notes": ["Every transition is moved up by 1.38 eV, which makes the least direct gap 1.80 eV, as in HSE06. The band gap in HSE06 is 1.70 eV, and without phonons nothing is absorbed between the two.", "The transition across r²SCAN+U+rVV10's least direct gap is forbidden or nearly so: its Kane energy 2|p|²/m is under 0.01 eV. No transition at that point up to 3.0 eV higher has a mean Kane energy of 1 eV.", "Some polarisation reaches 1 per μm at 1.91 eV, and at 2.09 eV all of them do, a spread of 0.18 eV. The first polarisation lies along b and the last along c, 90° apart.", "Up to 9 eV, the mean ε₂, smoothed by 0.1 eV, has 6 peaks, of which the lowest in energy and the most prominent are 0.61 at 2.2 eV, 1.2 at 3.6 eV, 0.66 at 6.1 eV and 3.8 at 8.3 eV.", "Light of 589 nm lies above the direct gap, so the index there is the real part of a complex one, which we haven't tested and which can change fast with the wavelength. The mean index doesn't rise from 656 nm to 486, where it is 1.99 and 1.93, so it has no Abbe number.", "Sunlight (AM1.5G) offers 22.5 mA/cm² above the band gap of 1.70 eV, of which a film 500 nm thick on a mirror, with no reflection at its front, absorbs 13.8 by direct transitions. With only the radiative loss of a perfect absorber with that gap, a film's efficiency would be 17.5%. That is as uncertain as the absorption near the edge.", "The shift exceeds the gap that it corrects, so the strength of the absorption near the edge is uncertain. Where that absorption is strong, the index is uncertain too, even at long wavelengths. In a magnet one shift for all transitions is crude, and those within an ion's own shell, which colour many such crystals, are missing. Local fields would lower the index and the absorption most for light polarised perpendicular to its layers. In our tests on four layered semiconductors, that index less the one within the layers was 0.2 to 0.6 too high, so a large birefringence may be half the real one, and a small one many times too small or of the wrong sign.", "The remaining notes are on the crystal's structure and ground state.", "The crystal has moments on Cu, which has no U, and in our tests on such compounds the gap in r²SCAN+U+rVV10 was typically a third of HSE06's."]}, "run_times": {"this_property": ["HSE06 single point with band energies (24 atoms, 18 k-points, bands at 4 k-points, spin-polarised): 1.7 min on 16 vCPUs (Intel Xeon).", "r²SCAN+U+rVV10 single point with independent-particle optics (24 atoms, 72 k-points, 250 bands, k·p interpolation between the k-points, spin-polarised): 1.8 min on 16 vCPUs (Intel Xeon).", "r²SCAN+U+rVV10 single point with independent-particle optics (24 atoms, 72 k-points, 1 k-point for the optics, 60 empty bands, spin-polarised): 79 s on 16 vCPUs (Intel Xeon).", "Together these used 77 vCPU-minutes."]}}